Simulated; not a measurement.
{"material": "amorphous B₄₅Zn₂₂Al₁₇Ca₁₆ oxide", "family": "silicate glasses and oxynitrides", "design": {"base": "B", "second": "Al", "second_percent": 17, "third": "Ca", "third_percent": 16, "fourth": "Zn", "fourth_percent": 22, "nitrogen": 0}, "nominal_atomic_percent": {"Al": 7.36, "B": 19.48, "Ca": 6.93, "O": 56.71, "Zn": 9.52}, "method": "One cell of this glass, which learned potentials quenched from the melt and DFT then relaxed. One cell's values scatter about the glass's. Springs kept the hot anions from pairing. So fast a quench leaves more disorder than a real glass has, and the composition may really crystallise or unmix. VASP then calculated the cells in r²SCAN+rVV10 at one k-point, without spin. A cell counts as relaxed if no force is over 0.15 eV/Å. A learned potential proposes how the ions follow a strain or a field, and directions in which it slides are pinned. That can leave one cell's modulus a fifth too high. The moduli are Voigt's averages, an upper bound. Neighbours are counted within 1.32 times the cation's usual distance to its three nearest anions, and their means are over the cations. The mean bond length averages each kind of bond's median. The formation energy is from the elements' crystals and molecules, whose runs had their own cutoff and k-meshes, with no correction. The electrons' responses are plain r²SCAN's. The spectrum is of independent electrons on a finer mesh, with the empty bands raised by HSE06's shift. Tauc's line is fitted where α is 30,000 to 200,000 per cm, and no gap is given where it ends well below the cells' lowest transitions. The index is at 633 nm, from ε∞ in a finite field, with that spectrum's dispersion.", "check_against_measurements": {"summary": "Against measurements on dense films and bulk glasses of oxides and oxynitrides, this method's mean error, and its root-mean-square error in a change, were: density 1% low and 5% (45 cases); Young's modulus 18% low and 21% (29 cases); index 1% high and 3% (34 cases); dielectric constant κ 3% low and 37% (76 cases); Tauc gap 13% low and 23% (31 cases, and 1 with no value). Over amorphous materials of all sorts, they were 1% high and 2% for 50 bond lengths, and 1% high and 13% for 53 coordination numbers. No formation energy or thermal conductivity was compared.", "properties": {"density": {"bar": "met", "least_change_taken_as_resolved": "12%"}, "Young's modulus": {"bar": "missed, with an error in a change of 21% (23% among films), against a bar of 11% and 64% for predicting no change", "least_change_taken_as_resolved": "26%"}, "refractive index": {"bar": "missed, with an error in a change of 4.1% among films, against a bar of 3.5% and 19% for predicting no change", "least_change_taken_as_resolved": "7%"}, "dielectric constant κ": {"bar": "missed, with an error in a change of 37% (45% among films), against a bar of 15% and 90% for predicting no change", "least_change_taken_as_resolved": "57%"}, "Tauc gap": {"bar": "missed, with an error in a change of 23%, against a bar of 9% and 39% for predicting no change", "least_change_taken_as_resolved": "26%"}, "mean bond length": {"bar": "missed, with an error in a change of 2.7% among films, against a bar of 2% and 22% for predicting no change", "least_change_taken_as_resolved": "4%"}, "mean coordination number": {"bar": "missed, with an error in a change of 13% (15% among films), against a bar of 10% and 69% for predicting no change", "least_change_taken_as_resolved": "17%"}}}, "atoms_in_the_cell": {"Al": 7, "B": 19, "Ca": 7, "O": 56, "Zn": 10}, "density_g_per_cm3": 3.131, "youngs_modulus_gpa": 64.455, "mean_coordination": 4.163, "mean_bond_length_angstrom": 1.881, "formation_energy_ev_per_atom": -2.615, "bulk_modulus_gpa": 56.5, "shear_modulus_gpa": 24.604, "failures": [], "structure_from_the_learned_potential": {"cubic_cell_side_angstrom": 10.617, "positions_angstrom": {"Al": [[1.085, 2.386, 6.832], [7.078, 7.075, 0.291], [0.297, 4.668, 1.627], [2.033, 8.627, 6.758], [6.514, 9.969, 1.964], [9.211, 0.984, 5.883], [1.149, 5.608, 6.399]], "B": [[8.687, 0.704, 3.316], [2.509, 3.202, 2.888], [9.235, 5.608, 7.14], [5.668, 2.968, 9.599], [5.087, 10.522, 3.742], [0.418, 7.513, 1.166], [4.275, 7.025, 0.342], [5.84, 5.141, 5.426], [3.184, 7.1, 2.638], [2.163, 3.089, 0.373], [9.543, 6.473, 4.97], [8.155, 4.793, 1.949], [6.028, 10.053, 9.664], [8.604, 5.323, 9.377], [4.737, 9.567, 7.702], [6.989, 8.731, 7.882], [3.493, 3.886, 9.105], [2.993, 5.099, 4.25], [9.778, 0.938, 8.585]], "Ca": [[1.446, 6.982, 9.307], [2.42, 0.439, 8.79], [8.027, 3.69, 4.323], [4.124, 2.59, 5.318], [5.384, 4.651, 1.949], [6.591, 7.795, 5.126], [7.836, 1.95, 0.544]], "O": [[6.958, 9.112, 9.217], [9.235, 4.417, 10.152], [2.537, 4.744, 5.473], [8.935, 5.466, 5.788], [2.942, 2.974, 1.486], [5.819, 9.34, 3.595], [0.367, 1.695, 8.345], [3.48, 9.458, 7.297], [0.944, 9.037, 8.062], [9.32, 0.194, 7.478], [9.229, 1.018, 9.759], [3.621, 4.104, 3.469], [2.846, 0.314, 0.287], [1.27, 3.963, 2.939], [2.27, 6.9, 6.994], [2.59, 8.294, 2.536], [5.242, 0.657, 2.578], [4.431, 0.325, 4.839], [7.567, 5.983, 1.62], [0.212, 1.63, 5.541], [5.393, 2.813, 0.305], [5.465, 6.546, 10.499], [5.943, 3.832, 5.864], [7.967, 0.281, 2.241], [10.456, 7.824, 2.376], [4.749, 3.528, 8.689], [8.731, 0.016, 4.502], [8.199, 6.558, 9.701], [6.064, 10.576, 0.272], [5.373, 6.149, 6.26], [4.009, 6.551, 1.68], [2.746, 2.892, 9.74], [9.306, 1.933, 3.148], [10.322, 6.322, 7.541], [8.701, 7.325, 4.383], [0.866, 3.488, 0.378], [7.217, 8.438, 1.38], [5.004, 10.404, 8.781], [8.23, 2.375, 6.063], [8.396, 4.94, 7.996], [3.427, 7.804, 10.297], [5.786, 8.857, 7.159], [0.761, 6.185, 0.878], [0.696, 8.445, 0.241], [2.649, 1.645, 6.711], [7.394, 3.679, 2.041], [3.027, 5.121, 8.87], [0.296, 6.465, 4.968], [6.875, 2.654, 9.099], [1.598, 9.301, 5.215], [2.377, 1.997, 3.668], [6.255, 5.477, 4.177], [0.78, 4.049, 7.28], [2.933, 6.401, 3.814], [9.414, 4.797, 2.496], [8.031, 8.256, 7.211]], "Zn": [[9.751, 8.828, 7.716], [2.46, 0.392, 5.062], [0.431, 2.255, 3.717], [1.027, 8.092, 3.871], [8.567, 7.682, 2.517], [7.178, 3.215, 7.34], [2.434, 9.219, 0.801], [4.296, 1.275, 0.976], [3.955, 5.939, 7.406], [10.611, 3.489, 9.162]]}}, "structure_relaxed_by_dft": {"cubic_cell_side_angstrom": 10.567, "positions_angstrom": {"Al": [[1.058, 2.374, 6.816], [7.039, 7.096, 0.227], [0.324, 4.667, 1.689], [1.978, 8.599, 6.746], [6.46, 9.932, 1.974], [9.224, 0.891, 5.796], [1.156, 5.591, 6.375]], "B": [[8.701, 0.679, 3.216], [2.562, 3.24, 2.908], [9.181, 5.566, 7.074], [5.623, 2.906, 9.463], [5.06, 10.522, 3.771], [0.408, 7.492, 1.166], [4.263, 7.042, 0.349], [5.873, 5.141, 5.36], [3.203, 7.129, 2.678], [2.144, 3.089, 0.396], [9.515, 6.427, 4.926], [8.119, 4.771, 1.904], [5.911, 9.953, 9.651], [8.533, 5.27, 9.314], [4.672, 9.552, 7.642], [6.879, 8.608, 7.877], [3.46, 3.847, 9.035], [3.054, 5.118, 4.28], [9.69, 0.836, 8.515]], "Ca": [[1.483, 6.962, 9.292], [2.37, 0.436, 8.795], [7.985, 3.634, 4.26], [4.132, 2.607, 5.377], [5.355, 4.659, 1.875], [6.564, 7.778, 5.101], [7.821, 1.95, 0.487]], "O": [[6.78, 8.919, 9.243], [9.111, 4.327, 10.094], [2.601, 4.747, 5.509], [8.916, 5.391, 5.717], [2.97, 3.059, 1.485], [5.766, 9.322, 3.6], [0.288, 1.682, 8.301], [3.416, 9.459, 7.239], [0.92, 8.977, 8.077], [9.299, 0.092, 7.381], [9.126, 0.841, 9.686], [3.672, 4.124, 3.492], [2.769, 0.404, 0.358], [1.309, 3.995, 2.992], [2.26, 6.882, 6.982], [2.587, 8.316, 2.58], [5.229, 0.722, 2.614], [4.42, 0.363, 4.885], [7.552, 5.961, 1.543], [0.269, 1.581, 5.489], [5.356, 2.817, 0.232], [5.425, 6.503, 10.44], [6.005, 3.818, 5.763], [7.92, 0.298, 2.171], [10.379, 7.799, 2.367], [4.676, 3.422, 8.544], [8.782, 10.521, 4.384], [8.183, 6.527, 9.624], [5.944, 10.496, 0.299], [5.388, 6.117, 6.225], [3.993, 6.573, 1.69], [2.685, 2.885, 9.692], [9.331, 1.906, 3.043], [10.245, 6.321, 7.484], [8.684, 7.325, 4.39], [0.83, 3.452, 0.438], [7.133, 8.393, 1.398], [4.95, 10.377, 8.732], [8.235, 2.281, 5.968], [8.339, 4.893, 7.925], [3.438, 7.865, 10.27], [5.717, 8.824, 7.111], [0.762, 6.161, 0.884], [0.698, 8.428, 0.247], [2.637, 1.665, 6.748], [7.349, 3.657, 2.002], [3.049, 5.113, 8.857], [0.324, 6.422, 4.929], [6.832, 2.573, 8.975], [1.527, 9.291, 5.22], [2.439, 2.007, 3.648], [6.277, 5.51, 4.116], [0.759, 4.043, 7.25], [2.997, 6.426, 3.862], [9.365, 4.779, 2.504], [7.935, 8.139, 7.228]], "Zn": [[9.674, 8.668, 7.74], [2.447, 0.408, 5.102], [0.49, 2.21, 3.655], [0.978, 8.103, 3.861], [8.488, 7.604, 2.512], [7.21, 3.168, 7.241], [2.395, 9.242, 0.857], [4.281, 1.313, 1.003], [3.943, 5.893, 7.335], [10.544, 3.449, 9.151]]}}, "run_times": ["melt and quench on the learned potential PET-MAD-S 1.6 (with VASP's single points, to correct its pressure), 6 runs (97 to 102 atoms): 5,759 to 9,023 s each on 4 vCPUs (AMD EPYC).", "r²SCAN+rVV10 relaxation in VASP, 6 runs (97 to 102 atoms): 455 to 2,091 s each on 16 vCPUs (AMD EPYC, Intel Xeon).", "r²SCAN response to a field in VASP, 4 runs (97 to 102 atoms): 1,393 to 2,448 s each on 16 vCPUs (AMD EPYC, Intel Xeon).", "r²SCAN+rVV10 force constants in VASP, 4 runs (97 to 102 atoms): 1,008 to 1,503 s each on 16 vCPUs (AMD EPYC, Intel Xeon).", "r²SCAN+rVV10 elastic constants in VASP, 6 runs (97 to 102 atoms): 1,540 to 2,767 s each on 16 vCPUs (AMD EPYC, Intel Xeon).", "HSE06 levels in VASP, 4 runs (97 to 102 atoms): 170 to 220 s each on 16 vCPUs (AMD EPYC).", "r²SCAN optical spectrum in VASP, 4 runs (97 to 102 atoms): 462 to 792 s each on 16 vCPUs (AMD EPYC)."]}